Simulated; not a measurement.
{"property": "capture of carriers at a defect's level", "host": "monoclinic HfO₂", "formula": "HfO2", "space_group": "P2_1/c", "defect": "Sn on a site of Hf next to Sr on a site of Hf", "symbol": "Sn_Hf–Sr_Hf", "level": "(-2/-3)", "series": ["Capture at the levels of Sn_Hf–Sr_Hf in monoclinic HfO₂", "Capture at the (-2/-3) level of Sn_Hf in monoclinic HfO₂, alone and with a neighbouring defect", "Capture at the (-2/-3) level of Sr_Hf in monoclinic HfO₂, alone and with a neighbouring defect"], "method": "Every value is calculated by DFT, and not measured, in our plane-wave PAW DFT code. Each is under its method's name: the screened hybrid HSE06; DD-r²SCAN, which is r²SCAN with a share of 1/ε∞ = 0.22 of unscreened exact exchange; the middle-range hybrid HISS; or plain r²SCAN, whose gap is too narrow. The cell has 144 sites, on r²SCAN's lattice, with one mean-value k-point and smooth cutoffs centred on 510 eV (HSE06 and HISS) and 540 eV (DD-r²SCAN and r²SCAN). Each charge's start came from a search of many sites, shapes and spins in r²SCAN and HSE06, on an earlier build. HSE06 relaxed those starts. To find two states that a downhill path joins, one charge's structure is then given the other charge and relaxed. Each method relaxed both states at those spins, and followed each along the line through the minima, with closed shells kept unpolarised. Lower electronic states were searched for at both minima's structures, and not at the other points. The points take a looser SCF tolerance than the default, which moved a test's energy by under 0.2 meV. Where the carrier leaves its orbital on the defect, the difference of the two curves is extended as a straight line. Levels have Kumagai and Oba's correction (Phys. Rev. B 89, 195205), and count from that method's own band edges. The ions beyond the cell are added, as a second vibration that a point charge displaces, to the relaxation energies, Huang–Rhys factors, light, barriers and cross-sections. Cross-sections follow Alkauskas, Yan and Van de Walle (Phys. Rev. B 90, 075202), on each method's anharmonic curves. All take HSE06's electron–phonon coupling with the bands within 26 meV of the edge, uncorrected for the cell's charge, and a point charge's Sommerfeld factor at HSE06's harmonic mean mass. That analysis is by our own code. There is no spin–orbit coupling, dispersion term, vibrational entropy or narrowing of the gap by vibrations.", "lab_check": {"result": "This kind missed most of the marks that were set before it was compared with measurements. Only its levels passed. The figures are HSE06's, mostly for Si, Ge and GaN, and no gate oxide or silicon nitride was checked.", "levels": "Passed in HSE06 and DD-r²SCAN, and missed in the other two. 55 of 57 were found, and missed by 0.13 eV on average (10% of the gap), and by up to 0.67. DD-r²SCAN's missed by 0.13, HISS's by 0.18 and r²SCAN's by 0.28. Differences within a host missed by 0.14 eV, which is 90% of their mean size, though those over 0.2 eV had the right sign in 93% of pairs. The only three in oxides (Ga₂O₃ and ZnO) were all about 0.4 eV too shallow (34 to 71% of their depth). HSE06's gaps of GaN and AlN are 8% too narrow, and the other hybrids' 5 to 16% too wide. Oxides' gaps may be further off.", "relaxation_energies": "Missed. 20 were too large by 0.17 eV on average (53% of the measured mean), as an offset and not a factor, and the other hybrids' were larger still. In GaN about 0.07 eV of that comes from how the measured ones are defined. Changes within a host were good to 28%, and those over 0.1 eV had the right sign in 96% of pairs. Ten phonon energies were 37% too low, largely as they leave out the ions beyond the cell.", "light": "Missed. All 16 energies were too low, by 0.45 eV on average (17%; DD-r²SCAN's missed by 12% and HISS's by 11%) and by up to 1.3 in ZnO, though changes over 0.2 eV within a host all had the right sign. Ten widths in GaN were within 11% on average, but their order was unreliable.", "cross_sections": "Missed badly. 30 of 44 got a value. The 16 that release under three times their relaxation energy were off by a median factor of 10, and by up to 10⁵. The other 14 were off by a median factor of about 6,000, and by up to 10¹⁰ or more, nearly all too low, as were all 7 at attractive centres.", "barriers": "Missed. The cross-sections' own had a value for only 11, which missed by 0.02 eV on average, or as much as their size. Of the 16 classical barriers on the curves, 8 were under 0.1 eV, and the rest were 0.12 to 2.3 eV. So a high barrier or a small cross-section here doesn't show that the real capture is slow."}, "known_error": "A random sample, of 69 levels of 25 defects, was repeated in HSE06 in a cell about twice as large, at one k-point. In gaps over 2 eV the levels moved by 0.3% of the gap on average, the relaxation energies by 1.5% of their mean and the barriers by 5% of theirs. In narrower gaps those were 1.3%, 7% and 27%, the last mostly in a few cases. Cross-sections typically moved under twofold, but at worst by over 10⁵ (in Ge). By the later, fuller set of those repeats, about one in nine distances between the minima, and one in seven Huang–Rhys factors, moved by 10% or more. Searching 26 crossings in all coordinates changed their barriers by about 20% of their mean, and lowered 5 by over 0.1 eV. In a small cell, VASP's HSE06 repeated 172 sums of the two relaxation energies to 0.3% of their mean in the wider gaps, and to 0.5% in the narrower. In one more it ended in another electronic state, and was 55% higher. A barrier that rests on an extended curve is rough. Searching 61 defects again, with three times the random moves, found a lower state at 7 of their 183 stable charges (4%).", "definitions": "Q is the mass-weighted distance along the straight line from the higher charge's minimum (x = 0) to the lower's (x = 1). A charge's relaxation energy is its energy at the other's structure above its own minimum. Its phonon energy is from the cell's curvature along Q about that minimum, and its Huang–Rhys factor counts the phonons in its relaxation. A barrier on the curves is the least classical energy at which the two states meet, with the carrier at its band's edge. Tunnelling or a crossing off the line can make a real activation energy far lower, and a repulsive centre's field adds to it. Marcus's is (released − λ)²/4λ, for the mean relaxation energy λ, where the two are within twofold. A capture is inverted if it releases more than the final charge's relaxation energy. Light's energies are vertical ones, between the level and that band's edge. They're given where they lie in the gap and both charges keep the carrier on the defect, and don't show that it glows. A width is at half height, for a Gaussian. It takes one vibration along the line for all those in the cell, and so is narrower than they would give wherever soft and stiff ones both take part. A cross-section is for direct capture by many phonons alone, into one final structure, and is the coefficient over √(3kT/m), with the density-of-states mass. It leaves out capture through excited or hydrogen-like states, other vibrations, Auger capture and light, so a real one can be far larger. The carrier is taken to be in its band, though many oxides trap holes by themselves. A host's atom between the sites, with an empty site beside it, has sometimes just swung aside by about 1 Å, with its bonds whole. A small v is a vacancy.", "notes_with_values_in_HSE06_unless_they_name_another_method": ["In this host HSE06 traps a hole with no defect, about 0.11 eV from its band's edge. So a defect binds one only by as much as its level is deeper than that.", "Some of these results are doubtful; see the notes after them."], "band_gap_eV": {"HSE06": 5.72, "DD-r²SCAN": 6.58, "HISS": 6.58, "r²SCAN": 4.59}, "level_above_valence_band_eV": {"HSE06": 5.32, "DD-r²SCAN": 5.91, "HISS": 6.14, "r²SCAN": 4.52}, "distance_between_the_minima_u½Å": {"HSE06": 2.55, "DD-r²SCAN": 2.62, "HISS": 2.67, "r²SCAN": 2.44}, "longest_move_of_an_atom_Å": {"HSE06": 0.21, "DD-r²SCAN": 0.23, "HISS": 0.23, "r²SCAN": 0.22}, "part_of_each_relaxation_energy_from_ions_beyond_the_cell_eV": 0.28, "states": [{"charge": -2, "net_spin_μB": 0, "structure_in_HSE06": "One Sn lies on a 7-fold site of Hf, with 6 O at 1.95 to 2.14 Å. Those two atoms are 3.85 Å apart.", "relaxation_energy_eV": {"HSE06": 1.47, "DD-r²SCAN": 1.58, "HISS": 1.68, "r²SCAN": 1.31}, "phonon_energy_meV": {"HSE06": 43, "DD-r²SCAN": 45, "HISS": 46, "r²SCAN": 42}, "Huang_Rhys_factor": {"HSE06": 31.0, "DD-r²SCAN": 32.0, "HISS": 34.0, "r²SCAN": 28.0}}, {"charge": -3, "net_spin_μB": 1, "structure_in_HSE06": "One Sn lies on a 7-fold site of Hf, with 6 O at 1.99 to 2.37 Å. One Sr lies on a 7-fold site of Hf, with 7 O at 2.26 to 2.46 Å. Those two atoms are 3.82 Å apart.", "relaxation_is_a_rough_one_from_an_extended_curve_in": "HSE06, DD-r²SCAN, HISS and r²SCAN", "relaxation_energy_eV": {"HSE06": 1.09, "DD-r²SCAN": 1.16, "HISS": 1.24, "r²SCAN": 1.01}, "phonon_energy_meV": {"HSE06": 35, "DD-r²SCAN": 36, "HISS": 37, "r²SCAN": 33}, "Huang_Rhys_factor": {"HSE06": 27.0, "DD-r²SCAN": 28.0, "HISS": 30.0, "r²SCAN": 26.0}}], "electron_capture": {"reaction": "Sn_Hf–Sr_Hf(-2) + e⁻ → Sn_Hf–Sr_Hf(-3)", "centre": "repulsive", "energy_released_eV": {"HSE06": 0.4, "DD-r²SCAN": 0.67, "HISS": 0.43, "r²SCAN": 0.07}, "barrier_rests_on_an_extended_curve_in": "DD-r²SCAN and r²SCAN", "barrier_on_the_curves_eV": {"DD-r²SCAN": 0.07}, "Marcus's_barrier_eV": {"HSE06": 0.15, "DD-r²SCAN": 0.09, "HISS": 0.18, "r²SCAN": 0.26}, "absorbed_light_that_frees_the_carrier_eV": {"HSE06": 1.86, "DD-r²SCAN": 2.25, "HISS": 2.11, "r²SCAN": 1.37}, "direct_multiphonon_cross_section_at_300_K_cm²": {"HSE06": 1.1e-19, "DD-r²SCAN": 2.1e-18, "HISS": 2.9e-20, "r²SCAN": 1.4e-21}, "its_range_among_the_hybrids_in_decades": 1.9, "in_HSE06": {"coupling_eV_per_u½Å": 0.088, "coupling_taken_at": "Sn_Hf–Sr_Hf(-3)", "Sommerfeld_factor_at_300_K": 0.00016, "coefficient_at_300_K_cm³_per_s": 1e-12, "cross_section_cm²": {"150 K": 1e-21, "450 K": 1.2e-18}, "its_activation_energy_near_300_K_eV": 0.17}}, "hole_capture": {"reaction": "Sn_Hf–Sr_Hf(-3) + h⁺ → Sn_Hf–Sr_Hf(-2)", "centre": "attractive", "energy_released_eV": {"HSE06": 5.32, "DD-r²SCAN": 5.91, "HISS": 6.14, "r²SCAN": 4.52}, "barrier_on_the_curves_eV": {"HSE06": "over 2.5", "DD-r²SCAN": "over 2.5", "HISS": "over 2.5"}, "Marcus's_barrier_eV": {"HSE06": "over 2.5", "DD-r²SCAN": "over 2.5", "HISS": "over 2.5", "r²SCAN": 2.44}, "emitted_light_eV": {"HSE06": 3.86, "DD-r²SCAN": 4.33, "HISS": 4.46, "r²SCAN": 3.21}, "its_width_at_0_K_eV": {"HSE06": 0.6, "DD-r²SCAN": 0.62, "HISS": 0.64, "r²SCAN": 0.58}, "doubts_on_the_cross_section": "In HSE06 the capture releases over three times its relaxation energy, where one vibration gives far too little, and other routes usually take over. The coupling along the line is very weak, as it is where symmetry forbids it, so other vibrations, or a band just past the edge, may carry the capture. An attractive centre often captures much faster through its hydrogen-like states.", "direct_multiphonon_cross_section_at_300_K_cm²": {"HSE06": "under 1e-24", "DD-r²SCAN": "under 1e-24", "HISS": "under 1e-24", "r²SCAN": "under 1e-24"}, "in_HSE06": {"coupling_eV_per_u½Å": 0.0009, "coupling_taken_at": "Sn_Hf–Sr_Hf(-3)", "Sommerfeld_factor_at_300_K": 45.0}}, "agreement_between_methods": {"the_level_lies": {"in the gap's upper half": "HSE06, DD-r²SCAN, HISS and r²SCAN"}, "the_lower_barrier_on_the_curves_is": {"the electron's": "HSE06, DD-r²SCAN, HISS and r²SCAN"}, "the_electron's_capture_is": {"not inverted": "HSE06, DD-r²SCAN, HISS and r²SCAN"}, "the_hole's_capture_is": {"inverted": "HSE06, DD-r²SCAN, HISS and r²SCAN"}, "range_of_λ_among_the_hybrids_as_percent_of_its_mean": 13}, "atoms_in_HSE06": {"orbital_that_takes_the_carrier": "By Löwdin's projections at x = 0.5 and one k-point, which can make like atoms differ, it has 43% on Sn1 (mostly s), 6% on O3 (mostly p) and 5% on O1 (mostly p), and 6% on the half of the atoms that is furthest from the defect.", "bonds_and_near_distances_that_change_most_Å_from_-2_to_-3": ["O5–Sn1 2.120 → 2.359", "O6–Sn1 2.140 → 2.368", "O3–Sn1 2.078 → 2.296", "Hf3–O3 2.329 → 2.158", "Hf2–O6 2.286 → 2.193", "O5–Hf1 2.190 → 2.126"], "columns": "atom | place at x = 0, in Å from the defect's middle | move to x = 1, in Å | moments at x = 0 and 1, in μB | Bader charges likewise", "nearest_atoms": ["Sn1 | -1.40 -1.30 0.25 | 0.05 0.06 -0.07 | 0.00 0.40 | 2.61 2.07", "Sr1 | 1.40 1.30 -0.25 | 0.04 0.03 -0.01 | 0.00 0.01 | 1.59 1.58", "O1 | -0.58 0.21 -0.66 | -0.01 0.21 0.04 | 0.00 0.08 | -1.35 -1.35", "O2 | 0.35 -2.29 0.46 | 0.11 0.07 -0.04 | 0.00 0.06 | -1.36 -1.36", "O3 | -2.10 -2.56 -1.25 | -0.04 -0.16 -0.13 | 0.00 0.09 | -1.39 -1.39", "O4 | -0.65 -0.53 2.06 | 0.00 0.02 0.04 | 0.00 0.03 | -1.37 -1.36", "O5 | -2.50 -2.75 1.34 | -0.11 -0.08 0.04 | 0.00 0.06 | -1.39 -1.39", "O6 | -2.97 -0.11 1.08 | -0.12 0.11 0.13 | 0.00 0.05 | -1.40 -1.40", "O7 | 0.27 3.14 0.47 | 0.02 0.02 -0.02 | 0.00 0.00 | -1.34 -1.34", "O8 | 2.26 -0.22 1.29 | 0.01 0.01 0.01 | 0.00 0.00 | -1.40 -1.40", "O9 | 0.64 2.09 -2.38 | 0.03 0.00 -0.03 | 0.00 0.00 | -1.35 -1.35", "O10 | 2.71 -0.28 -1.56 | 0.00 0.00 0.00 | 0.00 0.00 | -1.39 -1.40", "O11 | 3.17 2.61 -1.39 | 0.02 0.01 0.00 | 0.00 0.00 | -1.41 -1.41", "O12 | 2.69 2.54 1.46 | 0.01 0.01 0.01 | 0.00 0.00 | -1.41 -1.41", "Hf1 | -4.09 -1.61 2.32 | 0.01 0.00 -0.01 | 0.00 0.02 | 2.76 2.76", "Hf2 | -1.84 0.98 2.74 | -0.03 -0.01 0.01 | 0.00 0.02 | 2.76 2.75"]}, "curves_in_HSE06": {"columns": "x | Q in u½Å | the cell's energy in eV above its own minimum, of Sn_Hf–Sr_Hf(-2) | of Sn_Hf–Sr_Hf(-3). Brackets mark a point that the curve leaves out, as one charge's electrons are changing their state there or before it, and a dash one that wasn't obtained.", "points": ["-1.16 | -2.95 | 2.635 | –", "-0.88 | -2.26 | 1.429 | –", "-0.61 | -1.55 | 0.627 | –", "-0.32 | -0.82 | 0.165 | (0.973)", "0.00 | 0.00 | 0.000 | (0.705)", "0.25 | 0.64 | 0.086 | 0.469", "0.50 | 1.27 | 0.327 | 0.226", "0.75 | 1.91 | 0.699 | 0.059", "1.00 | 2.55 | 1.183 | 0.000", "1.39 | 3.54 | 2.122 | 0.144", "1.79 | 4.57 | 3.313 | 0.595", "2.22 | 5.67 | 4.778 | 1.393", "2.68 | 6.84 | 6.563 | 2.596"]}, "host_crystal": {"primitive_cell_Å": ["5.1136 0.0000 -0.0068", "0.0000 5.1816 0.0000", "-0.8647 0.0000 5.2237"], "supercell_matrix": [[-1, 2, -1], [1, 2, 1], [2, -1, -1]], "nearest_image_Å": 12.4, "means_over_directions_in_r²SCAN": {"optical_permittivity": 4.55, "static_permittivity": 17.6, "mean_longitudinal_optical_phonon_meV": 83}, "masses_of_one_band_and_valley_in_HSE06": {"electron": {"density_of_states": 1.6, "harmonic_mean": 1.3}, "hole": {"density_of_states": 3.1, "harmonic_mean": 2.7}}}, "notes_on_the_results": {"notes_with_values_in_HSE06_unless_they_name_another_method": ["Sn_Hf–Sr_Hf(-3) is never the lowest charge (a negative U), by at least 0.35 eV: -2 and -4 are equal at 4.98 eV from the valence band's edge.", "In the search for starts this pair at -3 lay above its separated parts at every Fermi level, so there it isn't bound, and would last only while they can't move."]}, "run_times": ["HSE06 relaxation and search for lower electronic states in our DFT code, 3 runs (144 atoms): 39 to 43 s each on one H100.", "HSE06 in our DFT code: both charges' relaxations, the points of both curves, and the searches for lower electronic states (144 atoms): 197 s on one H100.", "HSE06 relaxation of the perfect supercell, and band edges in the primitive cell, in our DFT code (144 atoms): 19 s on one H200.", "HSE06 electron–phonon couplings with the band edges in our DFT code (144 atoms): 120 s on one H100.", "DD-r²SCAN in our DFT code: both charges' relaxations, the points of both curves, and the searches for lower electronic states (144 atoms): 294 s on one H100.", "DD-r²SCAN relaxation of the perfect supercell, and band edges in the primitive cell, in our DFT code (144 atoms): 17 s on one H200.", "HISS in our DFT code: both charges' relaxations, the points of both curves, and the searches for lower electronic states (144 atoms): 278 s on one H100.", "HISS relaxation of the perfect supercell, and band edges in the primitive cell, in our DFT code (144 atoms): 49 s on one H200.", "r²SCAN in our DFT code: both charges' relaxations, the points of both curves, and the searches for lower electronic states (144 atoms): 1,019 s on 32 vCPUs (Intel Xeon 6975P-C).", "r²SCAN relaxation of the perfect supercell, and band edges in the primitive cell, in our DFT code (144 atoms): 20 s on 32 vCPUs (AMD EPYC)."]}